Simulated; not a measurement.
{"formula": "CuSCN", "space_group": "R3m", "property": "phonon spectrum", "method": {"name": "harmonic phonons by finite displacements in r²SCAN", "program": "The DFT code for the forces and phonopy 4.13 for the interpolation, with our own scripts for the force constants and sums", "known_error": "In our tests of r²SCAN on insulators without moments, the highest optical frequency at Γ, without any longitudinal shift, was typically 1.3% from the measured one (91 crystals) and the entropy at 298 K 1.2% (62), with nine in ten within about 6 and 4%, but one soft polar mode was 30% too low."}, "notes": ["The force constants are from frozen waves at 8 distinct wavevectors, on a superlattice that is at least 13 Å across.", "The LO–TO splitting is from Born charges and ε∞ found by perturbation theory with r²SCAN.", "The optical frequencies at Γ are without the shift of the longitudinal modes.", "The sums over the modes are given whether or not the crystal survives to each temperature, and leave out anharmonicity and thermal expansion.", "An instability between the calculated wavevectors could be missed, as could a weak one to a uniform strain.", "The Debye temperature is that of a Debye spectrum with the same mean frequency, and can lie far from the usual one, which rests on the sound waves.", "The dispersion's lines are in the reciprocal axes of the conventional cell, and run from Γ up to the wave that doubles the primitive cell. A point with * is interpolated, which is least sure for the lowest branches, and can make a real mode imaginary. At ζ = 0 the longitudinal modes have their shift for that direction.", "Wavevectors q are in the reciprocal axes of the conventional cell.", "The remaining notes are on the crystal's structure and ground state.", "r²SCAN puts Cu's and Ag's filled d levels too high, so such a compound's gap is typically 0.6 to 1.1 eV too narrow, and can close."], "structure": {"cell": {"a": 3.788, "c": 16.377}, "sites": [["Cu", "3a", 0, 0, 0], ["C", "3a", 0, 0, 0.1862], ["N", "3a", 0, 0, 0.115], ["S", "3a", 0, 0, 0.2876]], "relaxed_in": "r²SCAN", "starting_structure": "a calculated one from the Materials Project"}, "values": {"has_imaginary_modes": false, "highest_frequency_cm-1": 2207, "optical_frequencies_at_gamma_cm-1": [119, 119, 203, 203, 275, 426, 426, 782, 2198], "highest_longitudinal_frequency_at_gamma_cm-1": 2207, "frequencies_at_zone_boundary_cm-1": {"q = (0, 0, 3/2)": [26, 26, 144, 144, 160, 190, 190, 298, 419, 419, 771, 2205], "q = (1/2, 0, 1/2)": [51, 55, 116, 117, 167, 235, 266, 284, 427, 435, 773, 2174], "q = (0, 1/2, 1)": [55, 79, 124, 151, 162, 218, 268, 296, 418, 437, 769, 2175]}, "dispersion_cm-1": {"(ζ, 0, 0)": {"ζ = 0": [0, 0, 0, 119, 134, 203, 204, 275, 426, 426, 782, 2198], "ζ = 3/8*": [49, 65, 110, 121, 147, 229, 267, 280, 425, 435, 774, 2177], "ζ = 3/4": [46, 83, 129, 129, 158, 215, 233, 288, 423, 427, 771, 2188], "ζ = 9/8*": [35, 54, 129, 142, 146, 197, 210, 290, 420, 424, 774, 2199], "ζ = 3/2": [55, 79, 124, 151, 162, 218, 268, 296, 418, 437, 769, 2175]}, "(ζ, ζ, 0)": {"ζ = 0": [0, 0, 0, 119, 134, 203, 204, 275, 426, 426, 782, 2198], "ζ = 1/6*": [46, 59, 95, 122, 142, 227, 250, 279, 427, 431, 776, 2182], "ζ = 1/4": [59, 72, 113, 131, 147, 247, 263, 281, 427, 433, 773, 2174], "ζ = 1/3*": [68, 77, 121, 146, 151, 254, 262, 286, 425, 434, 770, 2171], "ζ = 1/2": [55, 79, 124, 151, 162, 218, 268, 296, 418, 437, 769, 2175]}, "(0, 0, ζ)": {"ζ = 0": [0, 0, 0, 119, 119, 203, 203, 276, 426, 426, 785, 2207], "ζ = 3/8*": [12, 12, 65, 122, 122, 202, 202, 278, 425, 425, 783, 2207], "ζ = 3/4*": [20, 20, 118, 130, 130, 198, 198, 284, 423, 423, 778, 2206], "ζ = 9/8*": [25, 25, 140, 140, 150, 193, 193, 293, 420, 420, 773, 2205], "ζ = 3/2": [26, 26, 144, 144, 160, 190, 190, 298, 419, 419, 771, 2205]}}, "density_of_states": {"bin_width_cm-1": 200, "percent_of_modes": [42, 25, 17, 8, 0, 0, 0, 0, 0, 0, 8, 0]}, "mean_frequency_cm-1": 425, "mean_frequency_by_element_cm-1": {"Cu": 123, "C": 723, "N": 557, "S": 297}, "debye_temperature_of_the_mean_frequency_K": 815, "widest_gap_cm-1": 1386, "branch_groups": [{"branches": 5, "range_cm-1": [0, 167], "kinetic_energy_percent": {"Cu": 49, "N": 30, "C": 12}}, {"branches": 3, "range_cm-1": [190, 298], "kinetic_energy_percent": {"S": 68, "Cu": 17}}, {"branches": 2, "range_cm-1": [418, 437], "kinetic_energy_percent": {"C": 68, "N": 22}}, {"branches": 1, "range_cm-1": [768, 785], "kinetic_energy_percent": {"N": 40, "S": 34, "C": 25}}, {"branches": 1, "range_cm-1": [2171, 2207], "kinetic_energy_percent": {"C": 58, "N": 42}}], "zero_point_energy_meV_per_atom": 79.0, "vibrational_free_energy_meV_per_atom": {"50 K": 78, "100 K": 75, "200 K": 61, "298 K": 38, "600 K": -68, "1000 K": -262}, "vibrational_entropy_J_per_K_mol_atoms": {"50 K": 3.2, "100 K": 8.9, "200 K": 18.6, "298 K": 25.9, "600 K": 40.5, "1000 K": 52.1}, "isochoric_heat_capacity_J_per_K_mol_atoms": {"50 K": 5.5, "100 K": 11.1, "200 K": 16.8, "298 K": 19.3, "600 K": 22.1, "1000 K": 23.4}, "isochoric_specific_heat_at_298_K_J_per_g_K": 0.636, "mean_on_site_force_constant_N_per_m": {"Cu": 81, "C": 749, "N": 648, "S": 240}, "rms_displacement_along_one_axis_at_298_K_Å": {"Cu": 0.145, "C": 0.131, "N": 0.157, "S": 0.12}, "rms_displacement_along_one_axis_at_0_K_Å": {"Cu": 0.055, "C": 0.069, "N": 0.078, "S": 0.054}, "rms_displacement_by_axis_at_298_K_Å": {"Cu": {"c": 0.105, "perpendicular to c": 0.161}, "C": {"c": 0.099, "perpendicular to c": 0.144}, "N": {"c": 0.098, "perpendicular to c": 0.179}, "S": {"c": 0.098, "perpendicular to c": 0.129}}}, "measured": ["Measured: highest zone-centre phonon 2173 cm⁻¹ (3-layer polytype, powder, Raman)."], "ground_state": {"method": "r²SCAN", "program": "dft", "energy_above_hull_meV_per_atom": 286, "magnetic_order": "none"}, "notes_on_the_results": {"notes": ["The zone's boundary is listed only where a wave doubles the cell. The softest mode there has 68% of its kinetic energy on Cu and 29% on S, and moves the atoms mostly perpendicular to c."]}, "run_times": {"this_property": ["r²SCAN single point, 29 runs: from 7 s (4 atoms, 384 k-points) to 30 s (8 atoms, 192 k-points) on 4 vCPUs (AMD EPYC), summing to 8.1 min.", "r²SCAN single point, 28 runs (16 atoms, 96 k-points): 9 to 15 s each on 16 vCPUs (AMD EPYC), summing to 5.5 min.", "r²SCAN DFPT permittivity and Born charges with their ground state (4 atoms, 196 k-points, further k-points of its own for the field's response): 30 s on 4 vCPUs (Intel Xeon Platinum 8375C).", "phonopy, phonon spectrum and thermal properties from given force constants (4 atoms): 2 s on 4 vCPUs (Intel Xeon).", "phonopy, phonon density of states from given force constants (4 atoms): 1 s on 4 vCPUs (Intel Xeon).", "phonopy, phonon dispersion from given force constants (4 atoms): 2 s on 4 vCPUs (Intel Xeon).", "Together these used 2.1 vCPU-hours."]}}